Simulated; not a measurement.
{"formula": "C4H3N5", "space_group": "P2_1/c", "property": "effective masses", "method": {"name": "r²SCAN+rVV10 without spin–orbit coupling or phonons, as the bare bands' conductivity masses, averaged over each edge's carriers at 300 K", "program": "The DFT code and BoltzTraP2 26.3.1"}, "notes": ["A carrier's mass is the harmonic mean over directions.", "The distance to the next band is the least at one k-point, among the states within 0.1 eV of the edge.", "Values are capped at 50 mₑ. A heavier mass is only rough, and the interpolation's noise can make it far too light.", "Coordinates of k are in the reciprocal axes of the conventional cell.", "The remaining notes are on the crystal's structure and ground state.", "In a crystal of molecules, the gap in r²SCAN+rVV10 was typically 35 to 45% narrower than by G₀W₀ in our tests."], "values": {"electron_mass_mₑ": 6.4, "electron_masses_by_direction_mₑ": {"at 28° from the normal to the bc plane": 3.0, "at 3° from [10−1]": 14, "along b": 15}, "electron_density_of_states_mass_mₑ": 12, "effective_density_of_conduction_states_at_300_K_per_cm3": 1.1e+21, "conduction_bottom_at": "near k = (0.48, 0.34, 0.09)", "distance_to_the_next_conduction_band_eV": 0.0, "hole_mass_mₑ": 15, "hole_masses_by_direction_mₑ": {"along b": 8.2, "at 19° from the normal to the bc plane": 16, "at 19° from c": "over 50"}, "hole_density_of_states_mass_mₑ": 18, "effective_density_of_valence_states_at_300_K_per_cm3": 1.9e+21, "valence_top_at": "near k = (0.48, 0.34, 0.09)", "distance_to_the_next_valence_band_eV": 0.0}, "structure": {"cell": {"a": 6.793, "b": 5.462, "c": 13.068, "beta": 99.42}, "sites": [["C", "4e", 0.149, 0.2293, 0.4019], ["C", "4e", 0.214, 0.1306, 0.2446], ["C", "4e", 0.2329, 0.008, 0.4449], ["C", "4e", 0.3096, 0.6544, 0.8826], ["H", "4e", 0.09, 0.1414, 0.9521], ["H", "4e", 0.2386, 0.5293, 0.0265], ["H", "4e", 0.3798, 0.6726, 0.4064], ["N", "4e", 0.1385, 0.207, 0.8038], ["N", "4e", 0.2277, 0.1418, 0.1442], ["N", "4e", 0.2977, 0.5874, 0.782], ["N", "4e", 0.3184, 0.5653, 0.6234], ["N", "4e", 0.3624, 0.7079, 0.704]], "relaxed_in": "r²SCAN+rVV10", "starting_structure": "a measured one from the Crystallography Open Database"}, "ground_state": {"method": "r²SCAN+rVV10", "program": "dft", "energy_above_hull_meV_per_atom": 354, "magnetic_order": "none"}, "notes_on_the_results": {"notes": ["Holes, whose edge lies at a point near k = (0.48, 0.34, 0.09): 8.25 mₑ along b, 16.4 at 19° from the normal to the bc plane and 59 at 19° from c, with a harmonic mean of 15.1. Their density-of-states mass, with all bands and valleys, is 17.9 mₑ. At the edge's own wavevector, the next band lies 0.02 eV lower. Among the states within 0.1 eV of the edge, that vertical distance falls to zero.", "The remaining notes are on the crystal's structure and ground state.", "Its volume ends 7% smaller than in the measured structure from which it began. The calculation leaves out thermal and zero-point expansion."], "on_the_method": {"known_error": "We have no test on crystals of molecules or on bands as narrow as its electrons' and holes', whose masses depend strongly on the functional, and whose real carriers often hop as small polarons."}}, "run_times": {"this_property": ["r²SCAN+rVV10 single point with band energies, 7 runs (48 atoms, 24 k-points): from 7 s (bands at 9 k-points) to 94 s (bands at 270 k-points) on 16 vCPUs, summing to 3.8 min.", "BoltzTraP2, band interpolation and Boltzmann transport (48 atoms, 12 bands, 546 irreducible k-points): 28 s on 4 vCPUs (AMD EPYC).", "Together these used 62 vCPU-minutes."]}}